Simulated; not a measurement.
{"formula": "Sc2S", "space_group": "P6_3/mmc", "property": "Bader charges", "method": {"name": "r²SCAN, with Bader's analysis of the density", "program": "our DFT code", "known_error": "In our tests on over 100 crystals, our DFT code's and VASP's mean charges of an element differed by 0.01 e in the median, and by about 0.3 e at most, in perchlorates, where our DFT code's match a calculation with all the electrons."}, "notes": ["A Bader charge is not an oxidation state: in a salt it's usually smaller, and in an alloy it also counts how the atoms share the space.", "Our own script averages the atoms' charges, and gives any maximum of the density on a bond between two like atoms of a non-metal or metalloid to those atoms.", "Electrons between the atoms, as in an electride, count as an atom's unless the density has a maximum there.", "The remaining notes are on the crystal's structure and ground state.", "r²SCAN can give a metal moments that are too large, or that the real one lacks, and can choose the wrong order."], "caution": "The crystal's structure or ground state is in some doubt; see the notes after the results.", "values": {"mean_charges_e": {"Sc": 0.77, "S": -1.54}, "mean_basin_volumes_Å3": {"Sc": 19.0, "S": 24.2}}, "structure": {"cell": {"a": 3.468, "c": 11.944}, "sites": [["Sc", "4f", "1/3", "2/3", 0.1072], ["S", "2b", 0, 0, 0.25]], "relaxed_in": "r²SCAN", "starting_structure": "a calculated one from the Alexandria database"}, "ground_state": {"method": "r²SCAN", "program": "our DFT code", "energy_above_hull_meV_per_atom": 70, "magnetic_order": "ferromagnetic", "kind_of_order_is_decided_in_this_method": false}, "notes_on_the_results": {"notes": ["The remaining notes are on the crystal's structure and ground state.", "Another structure of this formula, one from OQMD in space group P4/nmm, lies 50 meV per atom below the crystal.", "The magnetic order is undecided, since the lowest states are too close to rank with confidence."]}, "run_times": {"this_property": ["Our DFT code, r²SCAN single point with Bader charges (6 atoms, 980 k-points, spin-polarised): 35 s on 4 vCPUs (AMD EPYC)."]}}